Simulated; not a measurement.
{"formula": "BaYZn3GaO7", "space_group": "P6_3mc", "property": "large polarons", "method": {"name": "r²SCAN, by Fröhlich's model and Feynman's solution of it, from the band masses, the Born charges and the vibrations at Γ", "program": "dft", "known_error": "In our tests on six simple semiconductors and halides, the electrons' coupling lay within 20% of the value that follows from measurements in five (listed by Devreese, arXiv:cond-mat/0004497) and was half of it in CuCl (whose measured phonon we took from memory), and holes, edges of d or f bands and compounds of Pb, Bi or Po weren't tested."}, "notes": ["Masses are in electron masses, at the polar phonons' energy from each band edge, and α is the Fröhlich coupling. The model leaves out short-range forces, which can trap a carrier whatever its α.", "The remaining notes are on the crystal's structure and ground state.", "The gap in r²SCAN is typically 20 to 30% too narrow, by our tests."], "caution": "Some of these results are doubtful; see the notes after them.", "values": {"electron_frohlich_coupling": null, "electron_polaron_binding_meV": null, "electron_polaron_mass_m_e": null, "hole_frohlich_coupling": null, "hole_polaron_binding_meV": null, "hole_polaron_mass_m_e": null, "mean_longitudinal_polar_phonon_meV": null}, "structure": {"cell": {"a": 6.336, "c": 10.304}, "sites": [["Ba", "2b", "1/3", "2/3", 0], ["Y", "2b", "1/3", "2/3", 0.3488], ["Zn", "6c", 0.1708, 0.8292, 0.6643], ["Ga", "2a", 0, 0, 0.4137], ["O", "2a", 0, 0, 0.2326], ["O", "6c", 0.1588, 0.8412, 0.4719], ["O", "6c", 0.4929, 0.5071, 0.2144]], "relaxed_in": "r²SCAN", "starting_structure": "a calculated one from the Materials Project"}, "ground_state": {"method": "r²SCAN", "program": "dft", "energy_above_hull_meV_per_atom": 0, "magnetic_order": "none"}, "notes_on_the_results": {"notes": ["A vibration at Γ is imaginary, at 63i cm⁻¹, so the crystal would distort. That vibration's kinetic energy is 85% O and 15% Zn.", "ε∞ is 3.77. What follows is for the undistorted crystal, and leaves out any vibration that stays imaginary with the long wave's own field. By the others, 1/ε∞ − 1/ε₀, as a mean over directions, is 0.227. The longitudinal polar modes that screen most lie between 7 and 83 meV. One mean stands for them only roughly. Of all this, only ε∞ counts as a value.", "Electrons, at Γ: the conductivity mass is 0.33, and α uses ⟨√m⟩² = 0.33. Summed over the polar modes, α is 2.76, and with a mean phonon of 37 meV the length √(ħ/2mω) is 17.5 Å. The polaron is bound by 107 meV, and its mass is 0.58. None of these numbers for the electrons counts as a value, since the crystal would distort.", "Holes, at Γ: the conductivity mass is 3.0, and α uses ⟨√m⟩² = 3.2, over 4 bands. Summed over the polar modes, α is 8.21, and with a mean phonon of 39 meV the length √(ħ/2mω) is 5.6 Å. The polaron is bound by 388 meV, and its mass is 350. With the band's anisotropy, the coupling is taken to add to the polaron's mass as α = 10.10 would in a round band. The bands' mixing, which is left out, would make the polaron heavier. By direction and band, the masses run from about 0.43 to 60 or more, so one mass stands for them only roughly. The polaron's binding and mass are unsure, since so strongly coupled a carrier may well trap itself and hop, which a large polaron's model doesn't describe. None of these numbers for the holes counts as a value, since the crystal would distort."]}, "run_times": {"this_property": ["r²SCAN DFPT Γ-point phonons, permittivity and Born charges with their ground state (26 atoms, 75 k-points, further k-points of its own for the field's response): 2.0 min on 16 vCPUs (AMD EPYC).", "r²SCAN single point with band energies (26 atoms, 48 k-points, bands at 42 k-points): 19 s on 16 vCPUs (AMD EPYC).", "Together these used 37 vCPU-minutes."]}}